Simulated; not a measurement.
{"formula": "LaUPu2O8", "space_group": "Pmmm", "property": "magnetic ground state among collinear orders", "method": {"name": "r²SCAN", "program": "dft", "known_error": "On compounds of Ce, Yb and the actinides in our tests, it told rightly whether a magnet has a net moment or is an antiferromagnet in 29 of 41, and gave moments to 30 of 43 that have no magnetic order."}, "notes": ["The moments are spins alone, and a site's is that within a sphere whose radius is about 0.4 of its atom's shortest bond.", "A label such as O2 counts that element's sites, in the structure's order.", "The values with spin–orbit coupling rest on a further run, with no atom moved and the spins started along c. All the others leave it out. A small change in an actinide's spin doesn't show that the coupling matters little.", "The polarisation is averaged over about 0.1 eV.", "A partly filled 5f shell has several states in r²SCAN, and a calculation can end in one that is up to 0.1 eV per atom above the lowest, with another gap and another ranking of the magnetic orders.", "The moments on uranium and plutonium are the spins alone, without the orbital moment, which opposes the spin and is usually as large or larger. The real moments on uranium and plutonium, and their order, may be quite different, or they may vanish.", "r²SCAN can give a metal moments that are too large, or that the real one lacks, and can choose the wrong order."], "caution": "Some of these results are doubtful; see the notes after them.", "structure": {"cell": {"a": 3.938, "b": 5.466, "c": 7.56}, "sites": [["La", "1a", 0, 0, 0], ["U", "1c", 0, 0, 0.5], ["Pu", "2t", 0.5, 0.5, 0.2519], ["O", "2o", 0.5, 0.2673, 0], ["O", "2p", 0.5, 0.2387, 0.5], ["O", "4u", 0, 0.248, 0.2747]], "relaxed_in": "r²SCAN", "starting_structure": "a calculated one from the Alexandria database"}, "values": {"magnetic_order": "ferromagnetic", "kind_of_order_is_decided_in_this_method": false, "net_moment_μB_per_formula_unit": 9.0, "magnetisation_T": 0.64, "site_moments_μB": {"U": 0.73, "Pu": 3.72, "O2": -0.04, "O3": -0.04}, "spin_polarisation_at_fermi_level_percent": 100, "whole_band_gap_of_the_insulating_spin_eV": 2.89, "with_spin_orbit": {"sizes_of_spin_moments_μB": {"U": 0.67, "Pu": 3.56}, "net_spin_moment_μB_per_formula_unit": 8.62}, "without_it_on_the_same_k_points": {"sizes_of_spin_moments_μB": {"U": 0.73, "Pu": 3.72}, "net_spin_moment_μB_per_formula_unit": 9.0}, "list_of_orders": [{"order": "parallel spins", "energy_meV_per_magnetic_atom": 0}, {"order": "spins opposed in none of the Pu–Pu pairs at 3.75 Å, all at 3.81 Å, none of the Pu–U pairs at 3.86 Å and none of the U–U pairs at 3.94 Å", "energy_meV_per_magnetic_atom": 4.9}, {"order": "spins opposed in none of the Pu–Pu pairs at 3.75 Å, none at 3.81 Å, half of the Pu–U pairs at 3.86 Å and none of the U–U pairs at 3.94 Å", "energy_meV_per_magnetic_atom": 6.6}, {"order": "spins opposed in all of the Pu–Pu pairs at 3.75 Å, none at 3.81 Å, half of the Pu–U pairs at 3.86 Å and none of the U–U pairs at 3.94 Å", "energy_meV_per_magnetic_atom": 9.2}]}, "ground_state": {"method": "r²SCAN", "program": "dft", "energy_above_hull_meV_per_atom": 30}, "notes_on_the_results": {"notes": ["By their coarse meshes of k-points, the list's energies can be several meV off.", "The magnetic order is undecided, since the lowest states are too close to rank with confidence. One of them has opposed spins and no net moment, and the values are for another.", "This is the lowest state found from 18 collinear starts. The list's distances and energies, per U or Pu atom, are from rougher runs with fewer k-points, on the structure relaxed from parallel spins. With the two compared states relaxed and with the full k-points, the best other state (spins opposed in none of the Pu–Pu pairs at 3.75 Å, none at 3.81 Å, half of Pu–U at 3.86 Å and all of U–U at 3.94 Å) lies 1.1 meV per U or Pu atom higher. The list leaves out further states, from +8.9 up.", "It is a half-metal, with its gap in the minority spin. r²SCAN puts the filled 5f levels of uranium and plutonium too high and the empty ones too low, which can close a gap, and then makes its magnetic order and spin polarisation unreliable. Such salts are usually insulators, so the real crystal may well have a gap."]}}